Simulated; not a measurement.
{"formula": "C8H12O2", "space_group": "P2_1/c", "property": "spin–orbit splittings at the band edges", "method": {"name": "r²SCAN with spin–orbit coupling", "program": "dft", "known_error": "In our tests on 11 semiconductors with no atom heavier than tellurium, r²SCAN's split-off energies were typically 5% under the measured ones (in Carrier and Wei, arXiv:cond-mat/0403409), while its gaps are usually too narrow, and its spin splittings have had only one test against measurement (Sakano et al., arXiv:1205.3005)."}, "notes": ["The bands, and so the gap, were made self-consistent with spin–orbit coupling, with no atom moved.", "The crystal has an inversion, which with time reversal keeps every level twofold, so no band's spins are split.", "The remaining notes are on the crystal's structure and ground state.", "In a crystal of molecules, the gap in r²SCAN+rVV10 was typically 35 to 45% narrower than by G₀W₀ in our tests."], "caution": "The crystal's structure or ground state is in some doubt; see the notes after the results.", "values": {"r²SCAN_gap_without_the_coupling_eV": 4.73, "r²SCAN_gap_with_the_coupling_eV": 4.73, "valence_top_at": "Γ", "conduction_bottom_at": "Γ", "valence_spin_splitting_meV": 0, "valence_spin_splitting_coefficient_α_eV_Å": 0, "conduction_spin_splitting_meV": 0, "conduction_spin_splitting_coefficient_α_eV_Å": 0}, "structure": {"cell": {"a": 5.768, "b": 6.407, "c": 9.301, "beta": 110.36}, "sites": [["C", "4e", 0.0012, 0.1817, 0.4253], ["C", "4e", 0.1751, 0.2161, 0.0723], ["C", "4e", 0.2277, 0.5867, 0.0516], ["C", "4e", 0.3295, 0.0969, 0.6616], ["H", "4e", 0.0497, 0.7197, 0.6767], ["H", "4e", 0.0761, 0.1365, 0.1369], ["H", "4e", 0.2928, 0.1016, 0.0439], ["H", "4e", 0.3651, 0.7048, 0.0536], ["H", "4e", 0.3043, 0.0725, 0.7715], ["H", "4e", 0.5261, 0.1161, 0.6822], ["O", "4e", 0.1484, 0.4888, 0.9028]], "relaxed_in": "r²SCAN+rVV10", "starting_structure": "a measured one from the Crystallography Open Database"}, "ground_state": {"method": "r²SCAN+rVV10", "program": "dft", "energy_above_hull_meV_per_atom": 167, "magnetic_order": "none"}, "notes_on_the_results": {"notes": ["Without the coupling, neither edge is a threefold level that lies clear of the other bands, so no split-off energy is given.", "The remaining notes are on the crystal's structure and ground state.", "Its volume ends 9% smaller and its cell's a ends 6% shorter than in the measured structure from which it began. The calculation leaves out thermal and zero-point expansion."]}, "run_times": {"this_property": ["r²SCAN single point (44 atoms, 30 k-points): 19 s on 4 vCPUs (Intel Xeon).", "r²SCAN single point (44 atoms, 120 k-points): 12 s on 16 vCPUs (Intel Xeon).", "r²SCAN single point with band energies, 2 runs (44 atoms, 30 k-points): 2 s (bands at 5 k-points) and 13 s (bands at 93 k-points) on 16 vCPUs.", "r²SCAN+SOC single point with band energies (44 atoms, 30 k-points, with a search for the band edges over many further k-points): 34 s on 16 vCPUs (Intel Xeon).", "Together these used 18 vCPU-minutes."]}}